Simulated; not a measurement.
{"formula": "Rb3Sc3ZrSe8", "space_group": "R-3m", "property": "orbital make-up of the electronic states", "method": {"name": "r²SCAN+rVV10, with Löwdin's projections of the states", "program": "our DFT code", "known_error": "In our tests on 61 crystals, our DFT code and VASP agreed within 0.05 eV on a centre and 1 point on a share nine times in ten, but another choice of orbitals often changes a share by 10 to 60% of itself, and typically moves a centre by 0.1 eV, or by 0.3 for an early metal's d and 0.7 for a metal's p."}, "notes": ["Our DFT code projects the states on free atoms' orbitals, made orthogonal by Löwdin's method, and our own script averages over energy, so counts and shares are approximate.", "A shell's centre is the mean energy of the middle 80% of its filled states, over all its element's atoms, and its marks are the means around their 10% and 90% points. Its count includes its share of the bonds, so a formally empty shell has one too.", "Energies are from the valence-band top, and states are counted down to −17 eV. A shell may have gaps between its marks, so its centre is a mean and needn't be a level. Weight in a distant band can pull a mark far out, and the centre too.", "The shares of the highest filled and the lowest empty state are means over any states that are degenerate with them. Those within 0.3 eV can differ, since a flatter band nearby can outweigh that state.", "The rest of the states lies in shells that aren't named, such as most elements' outer s, or in no orbital, as between the atoms. Most metals' empty p shells aren't projected on, so their neighbours' counts and shares take in part of that weight.", "The d shell of Sc is wide enough to take in part of the neighbours' states, so its weight in the filled states can be too high.", "These states are calculated without spin–orbit coupling, which would split Rb 4p and Se 4p.", "The remaining notes are on the crystal's structure and ground state.", "The gap in r²SCAN+rVV10 is typically 20 to 30% too narrow, by our tests."], "structure": {"cell": {"a": 7.844, "c": 24.005}, "sites": [["Rb", "9d", 0.5, 0, 0.5], ["Sc", "9e", 0.5, 0, 0], ["Zr", "3a", 0, 0, 0], ["Se", "6c", 0, 0, 0.2711], ["Se", "18h", 0.1665, 0.8335, 0.0627]], "relaxed_in": "r²SCAN+rVV10", "starting_structure": "a calculated one from the Alexandria database"}, "values": {"filled_shells": {"Rb 4p": {"electrons_per_atom": 6.0, "centre_eV": -11.01, "lower_mark_eV": -11.6, "upper_mark_eV": -10.8}, "Sc 3d": {"electrons_per_atom": 1.6, "centre_eV": null, "lower_mark_eV": null, "upper_mark_eV": -1.3}, "Zr 4d": {"electrons_per_atom": 2.6, "centre_eV": null, "lower_mark_eV": null, "upper_mark_eV": -1.7}, "Se 4p": {"electrons_per_atom": 4.9, "centre_eV": -2.08, "lower_mark_eV": -3.4, "upper_mark_eV": -0.8}}, "shares_within_0.3_eV_of_the_valence_band_top_percent": {"Se 4p": 94, "Sc 3d": 3, "Zr 4d": 1, "the rest": 2}, "shares_within_0.3_eV_of_the_conduction_band_bottom_percent": {"Zr 4d": 43, "Sc 3d": 38, "Se 4p": 10, "the rest": 9}, "shares_of_the_highest_filled_state_percent": {"Se 4p": 99, "the rest": 1}, "shares_of_the_lowest_empty_state_percent": {"Sc 3d": 40, "Zr 4d": 40, "Se 4p": 8, "the rest": 11}}, "ground_state": {"method": "r²SCAN+rVV10", "program": "our DFT code", "energy_above_hull_meV_per_atom": 1, "magnetic_order": "none"}, "notes_on_the_results": {"notes": ["Part of Sc 3d lies far down, among the s bands, which pull its lower mark down to −8.1 eV, and can pull its centre too, which comes out at −2.31 eV, so neither is given as a value.", "Part of Zr 4d lies far down, among the s bands, which pull its lower mark down to −8.7 eV, and can pull its centre too, which comes out at −2.86 eV, so neither is given as a value.", "The highest energy at which Rb 4p holds most of the states is −10.65 eV, and the next band begins 6.55 eV above that."]}, "run_times": {"this_property": ["Our DFT code, r²SCAN+rVV10 single point with density of states (15 atoms, 4×4×4 k-mesh, 9×9×9 k-mesh for the density of states): 18 s on 16 vCPUs (AMD EPYC)."]}}